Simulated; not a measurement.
{"formula": "Ta5VMo6", "space_group": "Immm", "property": "orbital make-up of the electronic states", "method": {"name": "r²SCAN, with Löwdin's projections of the states", "program": "our DFT code", "known_error": "In our tests on 61 crystals, our DFT code and VASP agreed within 0.05 eV on a centre and 1 point on a share nine times in ten, but another choice of orbitals often changes a share by 10 to 60% of itself, and typically moves a centre by 0.1 eV, or by 0.3 for an early metal's d and 0.7 for a metal's p."}, "notes": ["Our DFT code projects the states on free atoms' orbitals, made orthogonal by Löwdin's method, and our own script averages over energy, so counts and shares are approximate.", "A shell's centre is the mean energy of the middle 80% of its filled states, over all its element's atoms, and its marks are the means around their 10% and 90% points. Its count includes its share of the bonds, so a formally empty shell has one too.", "Energies are from the Fermi level, and states are counted down to −17 eV. A shell may have gaps between its marks, so its centre is a mean and needn't be a level. Weight in a distant band can pull a mark far out, and the centre too.", "Densities of states are of both spins, and are converged to about 5%, except beside narrow peaks and in dips. Those at the Fermi level are averaged over about 0.1 eV, so beside a steep edge they take in its tail.", "The rest of the states lies in shells that aren't named, such as most elements' outer s, or in no orbital, as between the atoms. Most metals' empty p shells aren't projected on, so their neighbours' counts and shares take in part of that weight.", "These states are calculated without spin–orbit coupling, which would split Ta 5d."], "values": {"filled_shells": {"Ta 5d": {"electrons_per_atom": 3.9, "centre_eV": -2.1, "lower_mark_eV": -4.0, "upper_mark_eV": -0.5}, "V 3d": {"electrons_per_atom": 3.8, "centre_eV": -1.39, "lower_mark_eV": -3.3, "upper_mark_eV": -0.3}, "Mo 4d": {"electrons_per_atom": 5.3, "centre_eV": -2.0, "lower_mark_eV": -3.9, "upper_mark_eV": -0.5}}, "states_at_the_fermi_level_per_eV_per_atom": 0.61, "mean_states_per_eV_per_atom_in_ranges_from_the_fermi_level": {"−1.5 to 0 eV": 1.31, "−0.3 to 0 eV": 0.91, "0 to 0.3 eV": 0.51, "0 to 1.5 eV": 0.44}, "shares_at_the_fermi_level_percent": {"Mo 4d": 47, "Ta 5d": 25, "V 3d": 8, "the rest": 19}, "states_at_the_fermi_level_per_eV_per_atom_of_its_element": {"Ta 5d": 0.37, "V 3d": 0.59, "Mo 4d": 0.58}}, "structure": {"cell": {"a": 4.517, "b": 6.387, "c": 13.534}, "sites": [["Ta", "2a", 0, 0, 0], ["Ta", "4i", 0, 0, 0.3341], ["Ta", "4j", 0.5, 0, 0.1664], ["V", "2d", 0.5, 0, 0.5], ["Mo", "4h", 0, 0.2452, 0.5], ["Mo", "8l", 0, 0.2524, 0.1647]], "relaxed_in": "r²SCAN", "starting_structure": "a calculated one from the Alexandria database"}, "ground_state": {"method": "r²SCAN", "program": "our DFT code", "energy_above_hull_meV_per_atom": 30, "magnetic_order": "none"}, "notes_on_the_results": {"notes": ["Within 1.5 eV of the Fermi level the density of states, per eV and atom and averaged over about 0.1 eV, is highest (1.81) at −0.65 eV. It stays above half of that from −2.33 to −0.12 eV, which reaches beyond those 1.5 eV. Within 1.5 eV of the Fermi level it is lowest (0.29) at +1.25 eV."]}, "run_times": {"this_property": ["Our DFT code, r²SCAN single point with density of states (12 atoms, 8×8×8 k-mesh, 15×15×15 k-mesh for the density of states): 66 s on 16 vCPUs (AMD EPYC)."]}}